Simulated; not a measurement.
{"formula": "NiTi3Sb2(PO4)6", "space_group": "R3", "property": "refractive index and optical absorption", "method": {"name": "r²SCAN+U by independent particles, moved to HSE06's gap, without excitons, local fields, phonons or spin–orbit coupling", "program": "dft", "known_error": "We have no test on magnets, and in our tests on 54 other crystals with direct gaps over 1.2 eV, it missed the refractive index measured below the gap by 3% on average."}, "notes": ["HSE06 can hold up moments and open a false gap in a compound that is really a metal, as many with one d electron or a mixed valence are.", "The onsets share the error of HSE06's gap. In our tests on 44 magnetic insulators of 3d metals, HSE06 missed the measured gap, mostly an edge of absorption, by 0.7 eV on average, and was usually too wide.", "Coordinates of k are in the reciprocal axes of the conventional cell.", "The remaining notes are on the crystal's structure and ground state.", "In our tests on oxides, the gap in r²SCAN with a U missed measured ones by 0.5 eV on average, and was about as often too wide as too narrow.", "r²SCAN+U can choose the wrong magnetic order, or give one to a crystal that really has none."], "caution": "Some of these results are doubtful; see the notes after them.", "structure": {"cell": {"a": 8.428, "c": 23.224}, "sites": [["Ni", "3a", 0, 0, 0.009], ["Ti", "3a", 0, 0, 0.1996], ["Ti", "3a", 0, 0, 0.5024], ["Ti", "3a", 0, 0, 0.6988], ["Sb", "3a", 0, 0, 0.3729], ["Sb", "3a", 0, 0, 0.8825], ["P", "9b", 0.0024, 0.2902, 0.0947], ["P", "9b", 0.0431, 0.6667, 0.2635], ["O", "9b", 0.0265, 0.8127, 0.5406], ["O", "9b", -0.0182, 0.8055, 0.2569], ["O", "9b", 0.0568, 0.2089, 0.746], ["O", "9b", 0.0859, 0.2358, 0.0466], ["O", "9b", 0.1307, 0.4513, 0.8195], ["O", "9b", 0.1683, 0.7097, 0.3152], ["O", "9b", 0.1439, 0.5068, 0.1009], ["O", "9b", 0.1971, 0.7304, 0.6071]], "relaxed_in": "r²SCAN+U (U = 2.4 eV on Ni and 1.4 eV on Ti)", "starting_structure": "a calculated one from the Alexandria database"}, "values": {"refractive_index_at_long_wavelengths": 1.82, "electronic_permittivity": 3.3, "refractive_index_at_589_nm": 1.38, "refractive_index_at_589_nm_by_polarisation": {"across c": 1.58, "along c": 0.98}, "birefringence_at_long_wavelengths": 0.036, "birefringence_at_589_nm": 0.607, "abbe_number": null, "onset_of_direct_absorption_at_1_per_μm_eV": 1.89, "onset_above_band_gap_eV": 0.01, "onset_of_direct_absorption_at_10_per_μm_eV": 2.04, "direct_absorption_at_589_nm_per_μm": 5.0, "efficiency_of_an_ideal_solar_cell_0.5_μm_thick_by_direct_absorption_percent": 10.5}, "ground_state": {"method": "r²SCAN+U", "program": "dft", "energy_above_hull_meV_per_atom": 62, "magnetic_order": "ferromagnetic", "kind_of_order_is_decided_in_this_method": false}, "notes_on_the_results": {"notes": ["Every transition is moved up by 0.95 eV, which makes the least direct gap 1.89 eV, as in HSE06. That is also its band gap, to within 0.02 eV.", "The transition across r²SCAN+U's least direct gap, at a point near k = (0.03, 0.23, 0.25), is forbidden or nearly so: its Kane energy 2|p|²/m is under 0.01 eV. No transition at that point up to 3.0 eV higher has a mean Kane energy of 1 eV.", "Up to 9 eV, the mean ε₂, smoothed by 0.1 eV, has 5 peaks, of which the lowest in energy and the most prominent are 0.81 at 2.0 eV, 0.84 at 4.5 eV, 1.5 at 5.3 eV and 3.1 at 7.0 eV.", "Light of 589 nm lies above the direct gap, so the index there is the real part of a complex one, which we haven't tested and which can change fast with the wavelength. The mean index doesn't rise from 656 nm to 486, where it is 2.04 and 1.85, so it has no Abbe number.", "The mean indices, the absorption, its onsets and the efficiency are from n and k averaged over the three principal polarisations, whose permittivities are the eigenvalues of the complex tensor. The electronic permittivity is the mean of those eigenvalues in the static limit, and so needn't be the mean index squared. At 589 nm the three polarisations have indices of 0.98, 1.58 and 1.58, and coefficients 4πk/λ of 11, 2.1 and 2.1 per μm. Where the polarisations differ much, a real film or powder can be far from their mean, depending on its grains' size and orientation.", "Sunlight (AM1.5G) offers 17.6 mA/cm² above the band gap of 1.87 eV, of which a film 500 nm thick on a mirror, with no reflection at its front, absorbs 7.4. With only the radiative loss of a perfect absorber with that gap, a film's efficiency would be 10.5%. That is as uncertain as the absorption near the edge.", "The shift exceeds the gap that it corrects, so the strength of the absorption near the edge is uncertain. Where that absorption is strong, the index is uncertain too, even at long wavelengths. In a magnet one shift for all transitions is crude, and those within an ion's own shell, which colour many such crystals, are missing. If p, d or f levels of Sb form a band edge, spin–orbit coupling mixes them, which can brighten a weak or forbidden transition, though not one that parity forbids.", "The remaining notes are on the crystal's structure and ground state.", "The crystal's relaxation moved far from the starting structure.", "The magnetic order is undecided, since the lowest states are too close to rank with confidence."]}, "run_times": {"this_property": ["HSE06 single point with band energies (36 atoms, 16 k-points, bands at 4 k-points, spin-polarised): 2.2 min on 16 vCPUs (AMD EPYC).", "r²SCAN+U single point with independent-particle optics (36 atoms, 108 k-points, 255 bands, k·p interpolation between the k-points, spin-polarised): 2.1 min on 16 vCPUs (AMD EPYC).", "r²SCAN+U single point with independent-particle optics (36 atoms, 108 k-points, 1 k-point for the optics, 66 empty bands, spin-polarised): 2.2 min on 16 vCPUs (AMD EPYC).", "Together these used 1.7 vCPU-hours."]}}